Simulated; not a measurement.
{"formula": "Ba3Ca2", "space_group": "Cmcm", "property": "Bader charges", "method": {"name": "r²SCAN, with Bader's analysis of the density", "program": "our DFT code", "known_error": "In our tests on over 100 crystals, our DFT code's and VASP's mean charges of an element differed by 0.01 e in the median, and by about 0.3 e at most, in perchlorates, where our DFT code's match a calculation with all the electrons."}, "notes": ["Sites are numbered by element in the order of the structure's list, and are given only where an element's atoms differ by 0.05 e or more.", "A Bader charge is not an oxidation state: in a salt it's usually smaller, and in an alloy it also counts how the atoms share the space.", "Our own script averages the atoms' charges, and gives any maximum of the density on a bond between two like atoms of a non-metal or metalloid to those atoms."], "caution": "Some of these results are doubtful; see the notes after them.", "values": {"mean_charges_e": null}, "structure": {"cell": {"a": 21.686, "b": 7.525, "c": 6.908}, "sites": [["Ba", "4c", 0, 0.1704, 0.25], ["Ba", "8g", 0.1965, 0.1737, 0.25], ["Ca", "8g", 0.0975, 0.6569, 0.25]], "relaxed_in": "r²SCAN", "starting_structure": "a calculated one from the Alexandria database"}, "ground_state": {"method": "r²SCAN", "program": "our DFT code", "energy_above_hull_meV_per_atom": 0, "magnetic_order": "ferromagnetic"}, "notes_on_the_results": {"notes": ["A run for this analysis departs from the ground state's: the energy differs by over 25 meV per atom. So one of the two isn't converged, or they are in different states. For that reason its figures, which follow, don't count as the crystal's values.", "Bader charges, in e, as each element's mean: Ba +0.48 and Ca −0.72.", "Where an element's atoms differ, their charges by site are: Ba1 +0.56 and Ba2 +0.44.", "The atoms' regions have mean volumes, in Å³, of: Ba 49.7 and Ca 66.3.", "The remaining notes are on the crystal's structure and ground state.", "DFT often gives a metal weak moments that the real one lacks, so this one's may not be real."]}, "run_times": {"this_property": ["Our DFT code, r²SCAN single point with Bader charges, 2 runs (10 atoms, 200 k-points, spin-polarised): 3.4 to 3.7 min each on 16 vCPUs (AMD EPYC)."]}}